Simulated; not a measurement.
{"material": "amorphous SiO₂/largely crystalline HfO₂ with an oxide layer of 50% Be and 50% Cs", "family": "dipole layers between amorphous silica and largely crystalline hafnia", "design": {"dopant": "Cs", "codopant": "Be", "share": 50}, "added_cations_1e14_per_cm2": {"Be": 3.63, "Cs": 3.63}, "method": "Learned potentials made this structure. NEP89 quenched the two films, and PET-MAD relaxed them, and then, with every mass set to 25 u, melted the middle of the stack at 5000 K, held it at 3200 K for 4.5 ps, cooled it to 1400 K in 9 ps and then to 100 K, and relaxed it. r²SCAN at 500 eV (PAW, Γ point, dipole correction) then relaxed it for up to 12 steps, towards 0.12 eV/Å. Atoms tagged 0 stayed where the potentials put them, and those tagged 2 moved as one body. The undoped stacks' and crystalline oxides' values were calculated beforehand in the DFT code, with the same PAW files. A threshold shift is the vacuum step of a blank, which is the same stack with a layer of HfO₂, less this stack's.", "check_against_measurements": "This method missed its check: for six elements, differences between mean shifts were 0.32 V off, where 0.25 was allowed and predicting no change gives 0.44. That supports a large change's direction, and not its size. The other quantities are unchecked. No measured shift was compared for Be. No measured shift was compared for Cs.", "limits": "There is no silicon channel, gate metal or fixed charge, and the layer was put at the interface by hand. The potentials have no explicit long-range electrostatics. PET-MAD's energies favour large dipoles more than r²SCAN's do, so it probably exaggerates differences between layers. The slab's free faces can set its gap. The melt's height is fixed by an assumed volume for each oxide, which the added thickness mostly repeats.", "note": "This is one small glass. Its step scatters from glass to glass by 0.6 to 1.2 V, depending on the layer, so only the mean of many is a prediction. A state's shares are as the DFT code divides it among the atoms, and another division would give other shares.", "zero_of_the_shifts": "The blank only adds HfO₂ to HfO₂, which should shift nothing, yet its vacuum step lies 0.26 ± 0.05 V from that of the stack with no layer, for an unknown cause. So the zero of these shifts is unsure by about that much, and those from the blank were mostly more negative than the measured ones.", "threshold_shift_of_all_cells_V": {"mean": -1.373, "standard_error": 0.101, "cells": 124, "mean_from_the_stack_with_no_layer": -1.105}, "r2SCAN": {"vacuum_step_hafnia_less_silica_eV": -1.031, "slab_gap_eV": 3.842, "highest_filled_state_shares": {"Si": 0.01, "O": 0.89, "Hf": 0.06, "Cs": 0.04, "Be": 0.01}, "lowest_empty_state_shares": {"Si": 0.0, "O": 0.42, "Hf": 0.52, "Cs": 0.06, "Be": 0.0}, "threshold_shift_V": -0.478, "largest_force_left_eV_per_angstrom": 0.056, "dopants": {"Be": {"effective_coordination_number": 3.62, "oxygen_bond_angstrom": 1.622, "share_of_its_oxygens_on_Si": 0.31, "share_of_its_oxygens_on_Hf": 0.85}, "Cs": {"effective_coordination_number": 5.17, "oxygen_bond_angstrom": 3.081, "share_of_its_oxygens_on_Si": 0.6, "share_of_its_oxygens_on_Hf": 0.65}}, "Si_O_Si_bridges": 43, "oxygens_on_one_Si": 10, "O_O_bonds": 0}, "structure_from_the_learned_potentials": {"cell_angstrom": [10.5, 10.5, 29.0], "elements": "Si O O O O O O Si O Si O O Si O Si Si O O O O O O O Si O Si Si Si O Si O O Si O Si O O O Si Si O O O O O O Si Si O O O O O O Si Si O O O O O Si Si O O O O Si O Si O Si O Hf Hf O Hf Hf Hf O O Hf Hf O O Hf Hf O Hf O O O O O O O Hf O Hf Hf O O O Hf O O O O O O Hf O O Hf O O O Hf O O O Hf O O O Hf O Hf O O O O O O O Hf Hf O Hf Hf O O O O Cs Cs O Cs Be Be O Be O Cs O O O Be", "tags": "00010101010100010110011010101001110000010110100111100011001011001011111012222121222122121121212221111221221122111111122222211221112121211221211111111111111111", "positions_angstrom": [[4.192, 7.309, 6.228], [10.113, 2.678, 6.904], [5.676, 0.878, 5.106], [4.422, 4.481, 12.034], [7.445, 2.252, 6.612], [4.017, 7.208, 12.083], [2.158, 2.069, 6.383], [3.986, 8.539, 11.108], [2.629, 6.923, 6.001], [9.497, 2.547, 16.544], [1.363, 6.406, 8.329], [2.751, 8.255, 10.091], [7.486, 5.762, 8.563], [6.693, 7.176, 8.45], [5.198, 10.013, 5.925], [8.107, 0.333, 9.722], [8.448, 8.192, 6.362], [7.856, 5.273, 10.056], [8.873, 7.331, 11.598], [10.499, 6.681, 5.961], [5.989, 3.708, 5.239], [2.946, 2.714, 10.847], [0.461, 8.938, 9.383], [3.377, 1.341, 7.179], [0.489, 9.178, 11.944], [1.363, 6.176, 6.701], [7.097, 9.148, 14.183], [5.959, 2.256, 5.989], [4.274, 9.986, 11.802], [1.162, 3.162, 7.065], [6.44, 9.789, 6.947], [8.378, 5.042, 12.76], [1.342, 7.538, 9.594], [9.222, 0.092, 10.851], [8.837, 1.728, 7.209], [5.156, 6.067, 5.869], [8.263, 9.516, 8.765], [6.666, 4.734, 7.609], [5.213, 7.354, 9.066], [10.439, 7.611, 12.125], [4.788, 8.552, 5.322], [5.21, 1.886, 12.094], [4.771, 5.994, 9.867], [4.737, 2.256, 7.089], [6.658, 0.466, 10.465], [1.644, 3.34, 8.62], [6.424, 5.077, 6.015], [5.713, 0.367, 11.811], [0.161, 7.163, 13.638], [3.128, 2.716, 13.545], [0.593, 2.899, 16.378], [8.926, 6.031, 7.879], [8.643, 1.626, 8.817], [3.774, 10.405, 6.595], [3.896, 2.91, 12.197], [7.965, 5.966, 11.519], [4.245, 7.67, 7.826], [7.83, 5.786, 5.514], [5.296, 8.527, 10.14], [1.404, 4.589, 6.378], [9.036, 1.172, 15.841], [0.234, 10.07, 10.586], [8.938, 6.659, 6.369], [8.978, 0.225, 6.597], [8.733, 8.929, 14.416], [2.813, 1.052, 8.676], [0.785, 6.778, 10.942], [2.067, 2.071, 9.671], [1.024, 1.004, 10.397], [4.875, 5.912, 11.504], [6.403, 6.265, 11.911], [8.029, 9.513, 7.155], [9.974, 5.053, 17.911], [9.545, 1.549, 23.467], [4.297, 9.382, 22.366], [0.799, 7.943, 23.89], [6.046, 1.547, 23.467], [0.668, 8.679, 18.314], [9.545, 6.798, 23.466], [5.966, 4.902, 14.939], [2.547, 8.266, 22.073], [7.795, 9.385, 22.369], [2.547, 6.795, 23.463], [4.216, 4.335, 20.287], [0.793, 5.503, 23.832], [0.796, 4.132, 22.364], [0.91, 3.279, 18.393], [7.791, 5.505, 23.839], [4.069, 8.458, 18.466], [8.653, 3.804, 15.983], [7.797, 2.697, 23.893], [2.483, 9.788, 18.091], [6.047, 3.018, 22.078], [0.889, 9.7, 20.188], [7.798, 7.947, 23.894], [4.296, 7.944, 23.892], [7.795, 4.135, 22.367], [2.169, 7.297, 18.604], [7.351, 5.92, 14.348], [6.119, 0.284, 19.796], [7.518, 6.77, 19.371], [2.546, 3.015, 22.072], [4.294, 2.694, 23.892], [6.126, 5.437, 19.699], [7.791, 0.256, 23.842], [9.534, 0.296, 21.882], [5.779, 4.19, 18.159], [0.795, 1.831, 19.924], [0.799, 2.694, 23.891], [2.542, 0.291, 21.881], [2.673, 5.78, 19.783], [7.835, 4.41, 20.269], [5.064, 7.88, 16.931], [2.507, 0.552, 19.717], [9.779, 7.62, 19.265], [7.711, 8.696, 17.629], [5.513, 10.017, 18.075], [0.797, 9.382, 22.365], [9.545, 8.27, 22.078], [6.042, 0.295, 21.882], [0.793, 0.253, 23.834], [4.296, 4.133, 22.365], [2.543, 5.541, 21.88], [7.802, 9.469, 20.188], [2.568, 2.003, 18.148], [6.046, 6.796, 23.466], [6.04, 5.544, 21.88], [4.185, 3.177, 18.661], [4.192, 9.575, 20.26], [2.663, 4.534, 18.218], [4.297, 0.253, 23.837], [6.461, 7.695, 14.068], [6.047, 8.268, 22.078], [4.496, 6.779, 19.617], [9.534, 5.545, 21.881], [9.449, 0.845, 19.741], [9.346, 5.695, 19.695], [9.546, 3.02, 22.078], [2.546, 1.546, 23.465], [8.826, 9.729, 16.37], [4.296, 5.502, 23.836], [10.488, 8.474, 16.303], [4.468, 1.597, 19.821], [7.599, 1.536, 19.703], [6.007, 2.217, 15.303], [1.982, 0.522, 15.092], [9.509, 2.396, 18.202], [0.401, 3.715, 13.085], [9.21, 5.145, 16.538], [8.11, 8.237, 19.106], [6.746, 9.821, 15.632], [6.213, 8.994, 16.995], [8.936, 6.35, 15.584], [3.427, 6.053, 15.194], [9.856, 10.268, 18.111], [0.794, 4.694, 20.133], [6.62, 10.21, 13.008], [9.856, 7.57, 14.974]]}, "structure_after_r2SCAN": {"cell_angstrom": [10.5, 10.5, 29.0], "elements": "Si O O O O O O Si O Si O O Si O Si Si O O O O O O O Si O Si Si Si O Si O O Si O Si O O O Si Si O O O O O O Si Si O O O O O O Si Si O O O O O Si Si O O O O Si O Si O Si O Hf Hf O Hf Hf Hf O O Hf Hf O O Hf Hf O Hf O O O O O O O Hf O Hf Hf O O O Hf O O O O O O Hf O O Hf O O O Hf O O O Hf O O O Hf O Hf O O O O O O O Hf Hf O Hf Hf O O O O Cs Cs O Cs Be Be O Be O Cs O O O Be", "tags": "00010101010100010110011010101001110000010110100111100011001011001011111012222121222122121121212221111221221122111111122222211221112121211221211111111111111111", "positions_angstrom": [[4.192, 7.309, 6.228], [10.113, 2.678, 6.904], [5.676, 0.878, 5.106], [4.29, 4.563, 12.005], [7.445, 2.252, 6.612], [3.987, 7.304, 12.048], [2.158, 2.069, 6.383], [3.938, 8.61, 11.034], [2.629, 6.923, 6.001], [9.197, 3.068, 16.311], [1.363, 6.406, 8.329], [2.715, 8.27, 10.028], [7.486, 5.762, 8.563], [6.693, 7.176, 8.45], [5.198, 10.013, 5.925], [8.056, 0.349, 9.692], [8.448, 8.192, 6.362], [7.824, 5.289, 10.063], [8.817, 7.39, 11.548], [10.499, 6.681, 5.961], [5.989, 3.708, 5.239], [2.866, 2.732, 10.84], [0.412, 8.954, 9.334], [3.377, 1.341, 7.179], [0.462, 9.25, 11.88], [1.363, 6.176, 6.701], [6.973, 9.308, 14.025], [5.959, 2.256, 5.989], [4.157, 10.11, 11.622], [1.162, 3.162, 7.065], [6.44, 9.789, 6.947], [8.358, 5.103, 12.762], [1.299, 7.562, 9.574], [9.146, 0.089, 10.837], [8.837, 1.728, 7.209], [5.156, 6.067, 5.869], [8.263, 9.516, 8.765], [6.666, 4.734, 7.609], [5.213, 7.354, 9.066], [10.366, 7.713, 12.089], [4.788, 8.552, 5.322], [5.167, 1.996, 11.96], [4.758, 6.016, 9.872], [4.737, 2.256, 7.089], [6.566, 0.551, 10.305], [1.644, 3.34, 8.62], [6.424, 5.077, 6.015], [5.609, 0.468, 11.642], [0.05, 7.377, 13.634], [3.12, 2.735, 13.515], [0.286, 3.453, 16.144], [8.926, 6.031, 7.879], [8.643, 1.626, 8.817], [3.774, 10.405, 6.595], [3.84, 2.973, 12.148], [7.93, 6.007, 11.517], [4.245, 7.67, 7.826], [7.83, 5.786, 5.514], [5.278, 8.552, 10.113], [1.404, 4.589, 6.378], [8.732, 1.685, 15.622], [0.166, 10.103, 10.522], [8.938, 6.659, 6.369], [8.978, 0.225, 6.597], [8.613, 9.266, 14.258], [2.813, 1.052, 8.676], [0.736, 6.84, 10.944], [2.032, 2.07, 9.652], [0.941, 1.029, 10.309], [4.825, 5.974, 11.511], [6.362, 6.285, 11.925], [8.029, 9.513, 7.155], [9.73, 5.562, 17.764], [9.264, 2.165, 23.254], [4.016, 9.999, 22.153], [0.517, 8.56, 23.677], [5.765, 2.164, 23.254], [0.409, 9.241, 18.141], [9.264, 7.415, 23.253], [5.678, 5.121, 14.76], [2.266, 8.882, 21.86], [7.514, 10.002, 22.156], [2.266, 7.412, 23.25], [3.933, 4.912, 20.064], [0.512, 6.119, 23.619], [0.515, 4.748, 22.151], [0.609, 3.836, 18.183], [7.51, 6.121, 23.626], [3.799, 9.037, 18.284], [8.347, 4.361, 15.787], [7.516, 3.314, 23.68], [2.219, 10.368, 17.897], [5.765, 3.634, 21.865], [0.609, 10.296, 19.986], [7.516, 8.563, 23.68], [4.014, 8.56, 23.679], [7.514, 4.751, 22.154], [1.911, 7.875, 18.424], [7.232, 5.977, 14.312], [5.837, 0.876, 19.572], [7.245, 7.364, 19.194], [2.265, 3.632, 21.859], [4.013, 3.311, 23.678], [5.848, 6.036, 19.488], [7.51, 0.872, 23.629], [9.253, 0.912, 21.669], [5.479, 4.812, 17.937], [0.493, 2.409, 19.708], [0.518, 3.31, 23.678], [2.261, 0.908, 21.668], [2.391, 6.343, 19.573], [7.548, 5.003, 20.056], [4.793, 8.424, 16.759], [2.224, 1.154, 19.502], [9.516, 8.188, 19.094], [7.477, 9.244, 17.457], [5.284, 10.579, 17.838], [0.516, 9.998, 22.152], [9.264, 8.886, 21.865], [5.76, 0.911, 21.668], [0.512, 0.869, 23.621], [4.015, 4.749, 22.152], [2.262, 6.157, 21.667], [7.546, 10.07, 19.975], [2.275, 2.578, 17.939], [5.765, 7.412, 23.253], [5.759, 6.16, 21.667], [3.903, 3.777, 18.422], [3.928, 10.177, 20.044], [2.366, 5.107, 18.001], [4.016, 0.869, 23.624], [6.429, 7.82, 14.004], [5.766, 8.885, 21.865], [4.214, 7.364, 19.435], [9.253, 6.161, 21.668], [9.152, 1.399, 19.515], [9.07, 6.273, 19.519], [9.265, 3.636, 21.865], [2.265, 2.162, 23.251], [8.598, 10.217, 16.16], [4.015, 6.118, 23.623], [10.282, 8.976, 16.16], [4.197, 2.19, 19.575], [7.312, 2.12, 19.464], [5.638, 2.446, 15.29], [1.717, 0.804, 14.976], [9.214, 2.926, 17.962], [0.58, 4.223, 13.119], [9.004, 5.659, 16.411], [7.864, 8.814, 18.929], [6.55, 10.136, 15.377], [5.99, 9.485, 16.808], [8.719, 6.842, 15.515], [3.334, 6.575, 15.095], [9.595, 10.821, 17.887], [0.525, 5.264, 19.948], [6.507, 10.264, 12.783], [9.642, 7.984, 14.862]]}, "run_times": ["melt and quench of 2 cells with the learned potential PET-MAD, 64 runs (158 atoms): 2,095 to 4,221 s each on 4 vCPUs (AMD EPYC, Intel Xeon).", "r²SCAN relaxation, 125 runs (158 atoms): 93 to 1,151 s each on 16 vCPUs (AMD EPYC, Intel Xeon).", "HSE06 single point, 4 runs (158 atoms): 336 to 896 s each on 16 vCPUs (AMD EPYC, Intel Xeon)."]}